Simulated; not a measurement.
{"formula": "Tm2S3", "space_group": "Ia-3", "property": "the gap and the moments in a hybrid functional", "method": {"name": "a hybrid functional, starting from the crystal as relaxed in r²SCAN", "program": "dft", "settings": {"hybrid": "PBE0"}, "run_in": "PBE0", "as_run": ["The DFT code calculated the crystal as relaxed in r²SCAN, with no atom moved, in PBE0, which has 25% exact exchange at every range, with the rest of exchange and correlation from PBE."], "in_general": "Bands and any moments are made self-consistent in the hybrid from the ground state's magnetic order, with atoms held and without spin–orbit coupling. The less a crystal screens, the more exact exchange it needs. In our tests against 125 nonmagnetic solids' measured gaps, HSE06 was mostly nearer where PBE0 gave under 5 eV, which averaged 0.5 too wide. PBE0 was nearer above. Beyond 6.5 eV both fell short. The DFT code gives the levels and the moments, and our own scripts find the band edges among them.", "caveats": ["The 4f electrons of Tm are held in the core, so these bands lack their levels, some of which may really lie inside a gap.", "Our PAW files hold the 4f electrons of Tm in the core, as those of a trivalent ion, so its 4f moments and levels are left out unless a method treats that shell by name."]}, "notes": ["The DFT code calculated the crystal as relaxed in r²SCAN, with no atom moved, in PBE0, which has 25% exact exchange at every range, with the rest of exchange and correlation from PBE.", "The 4f electrons of Tm are held in the core, so these bands lack their levels, some of which may really lie inside a gap."], "structure": {"cell": {"a": 12.488}, "sites": [["Tm", "8a", 0, 0, 0], ["Tm", "24d", 0.2981, 0, 0.25], ["S", "48e", 0.0892, 0.1434, 0.6335]], "relaxed_in": "r²SCAN", "starting_structure": "a measured one from the Crystallography Open Database"}, "values": {"band_gap_by_PBE0_in_eV": 3.89}, "notes_on_the_results": {"notes": ["Band gap (PBE0): 3.89 eV, direct, at Γ. r²SCAN's own gap is 2.64 eV, and direct."]}, "run_times": {"this_calculation": ["PBE0 single point with band energies (40 atoms, 3×3×3 k-mesh, bands at 3 k-points): 9.4 min on 32 vCPUs (AMD EPYC)."]}}